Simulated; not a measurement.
{"formula": "GdY7O12", "space_group": "I2_12_12_1", "property": "electric field gradients and quadrupole couplings", "method": {"name": "r²SCAN", "program": "dft", "known_error": "In our tests on 74 crystals, none a known magnet or with a U, 83 quadrupole couplings lay typically 10% from the measured ones, but small ones can be far off, and in four salts with nearly degenerate d orbitals Fe's Mössbauer splittings were mostly 1.6 to 3 times too large."}, "notes": ["The gradients are for atoms at rest. Vzz is the tensor's principal value of largest size. A coupling is the size of eQVzz/h, for the isotope's tabulated quadrupole moment Q (Stone, IAEA, INDC(NDS)-0833, 2021). A site's number counts its element's sites in the structure's order.", "Spin–orbit coupling is left out, which can move the gradients at and beside Gd. In our tests it moved some heavy elements' by next to nothing, and Bi's in Bi₂Se₃ by over half.", "The gradient at Gd is less sure than the known error says: in our tests on three metals, Gd's was 0.4 to 1.6 times the measured one.", "The gradients are those of the magnetic state, whose order, uneven filling of the orbitals or slight distortion can give a site a gradient or an asymmetry that the structure's symmetry forbids. Where it makes a site's atoms differ, the largest is given. An NQR line leaves out the hyperfine field of that order, which would split it.", "The remaining notes are on the crystal's structure and ground state.", "The gap in r²SCAN is typically 20 to 30% too narrow, by our tests.", "r²SCAN can choose the wrong magnetic order, or give one to a crystal that really has none."], "caution": "The crystal's structure or ground state is in some doubt; see the notes after the results.", "values": {"sites": {"Gd": {"Vzz_1e21_V_per_m2": -14.8, "asymmetry": 0.53, "isotope": "155Gd", "quadrupole_coupling_size_MHz": 453, "highest_NQR_line_MHz": 237}, "Y1": {"Vzz_1e21_V_per_m2": -6.61, "asymmetry": 0.43}, "Y2": {"Vzz_1e21_V_per_m2": -6.66, "asymmetry": 0.43}, "Y3": {"Vzz_1e21_V_per_m2": -5.96, "asymmetry": 0.61}, "Y4": {"Vzz_1e21_V_per_m2": -6.06, "asymmetry": 0.42}, "Y5": {"Vzz_1e21_V_per_m2": -6.3, "asymmetry": 0.4}, "Y6": {"Vzz_1e21_V_per_m2": 12.1, "asymmetry": 0.07}, "O1": {"Vzz_1e21_V_per_m2": 1.4, "asymmetry": 0.51, "Vzz_axis": "at 78° to its shortest bond (to Y)", "isotope": "17O", "quadrupole_coupling_size_MHz": 0.868, "highest_NQR_line_MHz": 0.249}, "O2": {"Vzz_1e21_V_per_m2": 1.35, "asymmetry": 0.54, "Vzz_axis": "at 29° to its shortest bond (to Y)", "isotope": "17O", "quadrupole_coupling_size_MHz": 0.834, "highest_NQR_line_MHz": 0.238}, "O3": {"Vzz_1e21_V_per_m2": 1.31, "asymmetry": 0.61, "Vzz_axis": "at 78° to its shortest bond (to Y)", "isotope": "17O", "quadrupole_coupling_size_MHz": 0.814, "highest_NQR_line_MHz": 0.23}, "O4": {"Vzz_1e21_V_per_m2": 1.34, "asymmetry": 0.5, "Vzz_axis": "at 76° to its shortest bond (to Y)", "isotope": "17O", "quadrupole_coupling_size_MHz": 0.827, "highest_NQR_line_MHz": 0.237}, "O5": {"Vzz_1e21_V_per_m2": 1.44, "asymmetry": 0.5, "Vzz_axis": "at 78° to its shortest bond (to Y)", "isotope": "17O", "quadrupole_coupling_size_MHz": 0.89, "highest_NQR_line_MHz": 0.256}, "O6": {"Vzz_1e21_V_per_m2": 1.49, "asymmetry": 0.51, "Vzz_axis": "at 79° to its shortest bond (to Y)", "isotope": "17O", "quadrupole_coupling_size_MHz": 0.921, "highest_NQR_line_MHz": 0.264}}}, "structure": {"cell": {"a": 10.63, "b": 10.633, "c": 10.639}, "sites": [["Gd", "4c", 0, 0.25, 0.2181], ["Y", "4a", 0.2832, 0, 0.25], ["Y", "4a", 0.7816, 0, 0.25], ["Y", "4b", 0.25, 0.2167, 0], ["Y", "4b", 0.25, 0.7176, 0], ["Y", "4c", 0, 0.25, 0.7174], ["Y", "8d", 0.0007, 0.4998, 0.9988], ["O", "8d", 0.0982, 0.1408, 0.8698], ["O", "8d", 0.0996, 0.3608, 0.3718], ["O", "8d", 0.1297, 0.4012, 0.6414], ["O", "8d", 0.1307, 0.0963, 0.139], ["O", "8d", 0.1404, 0.13, 0.5985], ["O", "8d", 0.1423, 0.3706, 0.0979]], "relaxed_in": "r²SCAN", "starting_structure": "a guess, made by putting other elements into another crystal's structure, and relaxing or resizing it with learned potentials"}, "ground_state": {"method": "r²SCAN", "program": "dft", "energy_above_hull_meV_per_atom": 1, "magnetic_order": "ferromagnetic", "kind_of_order_is_decided_in_this_method": false}, "notes_on_the_results": {"notes": ["By Löwdin's projections, O1's p orbital along the axis of Vzz holds 1.67 electrons, and the two across it 1.69 each on average; O5's p orbital along the axis of Vzz holds 1.67 electrons, and the two across it 1.69 each on average; O6's p orbital along the axis of Vzz holds 1.66 electrons, and the two across it 1.68 each on average. These counts move charge from anions to cations, so they compare only between sites with like neighbours, and to about 0.03 electron. In our tests an imbalance of under 0.2 electron followed the gradient poorly.", "The remaining notes are on the crystal's structure and ground state.", "The magnetic order is undecided, since the lowest states are too close to rank with confidence.", "The gap depends on the order: in r²SCAN and on the same k-points, another state, with opposed spins and no net moment, has a gap that is 0.08 eV wider."]}, "run_times": {"this_property": ["r²SCAN single point with electric field gradients (40 atoms, 72 k-points, spin-polarised): 75 s on 16 vCPUs (AMD EPYC).", "r²SCAN single point (40 atoms, 72 k-points, spin-polarised): 2.2 min on 16 vCPUs (AMD EPYC).", "Together these used 55 vCPU-minutes."]}}